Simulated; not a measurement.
{"subject": "Diffusion of one Re adatom on diamond(111), with one H on each top C atom", "series": ["Adatoms on diamond(111), with one H on each top C atom, in which the adatom changes"], "substrate": "The cell has C₉₆H₃₂ and one adatom, in 10.06 × 10.06 Å at 120°, and is 22.3 Å high. The slab was cut from the bulk crystal, with 3 bilayers and an H-capped back. The lowest bilayer and its H are held. Its lattice constants are r²SCAN+rVV10's. The clean slab was relaxed in each semilocal method, also from one random shake, which found nothing lower by over 0.02 eV.", "method": {"r²SCAN+rVV10": "Plane-wave PAW in the DFT code, with a cutoff of 510 eV (the middle of a smooth one), 2 × 2 k-points centred on Γ, Gaussian smearing of 0.01 eV extrapolated to zero, and a dipole correction. Spin is collinear, with a free moment. Each site and saddle is converged to 0.03 eV/Å on DFT's own forces, and each saddle's DFT curvature along its path is negative or nearly zero, unless a doubt says otherwise. Forces had an SCF tolerance of 1e-6 eV an atom, which is looser than the default. Each energy had the default, and the program's search for lower electronic states.", "rev-vdW-DF2": "Converged in the same way in the same cell, with a cutoff of 510 eV. Its points began at r²SCAN+rVV10's, and it had no search of its own for other sites or paths.", "PBEsol": "Converged in the same way in the same cell, with a cutoff of 510 eV. r²SCAN+rVV10's points didn't give its barriers, so it had a search of its own, from those paths.", "HSE06+D3(BJ)": "Single points on r²SCAN+rVV10's structures, at 510 eV, with the search for lower electronic states. D3 has its published weights, under which its coefficients can jump along a path, so the barriers are HSE06's without it. Only each route's highest saddle was repeated.", "search": "The learned potential PET-MAD-S v1.6.0 and then PET-OMat-S v1.0.0, corrected to this case's 60 r²SCAN+rVV10 points, proposed the structures. From 6 unlike places it found 4 sites and traced 6 paths between sites. Exchange with the surface's atoms isn't covered. Every energy here is DFT's, but which sites a saddle joins, and the stability of each point in other directions, rest on that corrected potential. Two uncorrected potentials also relaxed starts on and between the surface's caps. DFT tried 3 proposals of theirs, which gave a site under the lowest until then. One more round let routes stop at minima beneath the surface that lie above the lowest site, and gave no clearly lower route on the corrected potential.", "left_out": "The energies have no zero-point or thermal part, and no spin–orbit coupling. The cell is neutral, and the surface has no defects but those named."}, "known_errors": ["Against 87 measured barriers on flat faces, mostly of metals, r²SCAN+rVV10's median error is 26% (0.08 eV), more often too high than too low, which misses our mark of 20%. Between cases that share an adatom or a substrate and differ by over 0.1 eV, it has the right order in 169 of 186 pairs, with a mean error of 47% of the mean difference. The measurements have errors too, and those of different laboratories sometimes differ severalfold. Only 9 of them aren't on metals (Ge(001), Si(001), TiO2(110), graphene), and there the median error is 31% (0.09 eV), or 26% in PBEsol.", "Against 26 measured adsorption energies of metal atoms, nearly all on metals, r²SCAN+rVV10's median error is 26% (0.53 eV; always guessing the measured median gives 15%), and it binds too strongly in 21. That misses our mark of 10%.", "A harder search from other starts, begun on another potential, was made for 19 random cases of this sort (4 slower ones, on the less symmetric faces above all, had not ended, and may do worse). It changed 1 of 18 barriers by over 0.03 eV (+0.12 eV), and 3 more had a value in only one of the searches. Rearranged structures are only met by chance, and it met one over 0.1 eV below the usual search's lowest in 4 of those cases. In one its lowest site was 0.1 eV (3%) lower.", "Thicker or wider slabs of this sort weren't tried with an adatom."], "meanings": "An adsorption energy is from the clean slab and the free atom, and is negative where the atom binds. A barrier for hopping is the highest saddle on the lowest route that was found from the adatom's lowest site to a copy of it, less that site's energy. A structure counts as rearranged, and not as a site, if an atom of the slab has left its place, or if the adatom lies over 2 Å below where it would touch the slab from above (by covalent radii). Hydrogen isn't counted in that height, and at a site the hydrogens may have turned, and one may have left its atom, by up to 4.2 Å.", "doubts": ["Some of these results are doubtful; see the notes after them."], "energies_eV": {"barrier for hopping, in the easiest direction": {"r²SCAN+rVV10": 1.014, "rev-vdW-DF2": 0.863, "PBEsol": 1.8, "HSE06": 1.177}, "adsorption energy": {"r²SCAN+rVV10": -0.611, "rev-vdW-DF2": -0.586, "PBEsol": -0.87, "HSE06+D3(BJ)": -0.443}}, "agreement_between_methods": ["The barrier for hopping spans 0.937 eV among these 4 methods, or 77% of their mean size.", "The adsorption energy spans 0.427 eV among these 4 methods, or 68% of their mean size.", "They agree on the sign of each energy that more than one of them gives."], "routes_in_r²SCAN+rVV10": {"barrier for hopping, in the easiest direction": "Routes of this height span the whole plane. On the corrected potential one of them has 4 moves, of 1.7, 0.3, 0.5 and 0.3 Å, and advances by (1.3, 2.2) Å. At its highest saddle it is mostly the surface's atoms that move."}, "sites_and_saddles_in_r²SCAN+rVV10": {"lowest site": {"nearest_neighbours_A": "1 H at 1.65, 1 C at 2.10", "height_over_the_clean_slab's_outermost_atom_A": 0.97, "most_displaced_atom_of_the_slab": "H, by 2.15 Å, with its neighbours 1 Re at 1.65 Å", "adatom's_Bader_charge_e": 0.57, "adatom's_Hirshfeld_moment_muB": 2.81, "cell's_moment_muB": 3.0, "highest_filled_and_lowest_empty_level_at_the_sampled_k_points_from_the_vacuum_eV": {"r²SCAN+rVV10": [-3.71, -2.56], "HSE06+D3(BJ)": [-4.1, -1.98]}, "atoms_around_the_adatom_A": "Re 0.00 0.00 0.00; H 0.68 1.14 0.98; C 0.25 0.33 -2.06; H -1.02 -1.85 -0.96; H -2.28 0.33 -0.97; H 1.53 -1.86 -0.98; C 0.26 -1.12 -2.58; H -1.00 2.52 -0.97; C -1.00 1.06 -2.56; C -1.00 -1.84 -2.08; H 2.78 0.33 -0.97; H 1.51 2.51 -0.97; C -2.26 0.33 -2.09; C 1.51 1.06 -2.55; C 1.52 -1.85 -2.09; C -1.00 2.51 -2.08; C 2.77 0.33 -2.07; C 1.52 2.51 -2.07; C -2.26 -1.12 -2.57; C 2.78 -1.12 -2.57; H -3.51 -1.84 -0.97; C 0.26 3.24 -2.56; H 0.26 -4.02 -0.97"}, "saddle of the hop": {"energy_over_the_lowest_site_eV": 1.014, "nearest_neighbours_A": "1 H at 1.65, 1 H at 1.70, 1 C at 2.13, 1 H at 2.17, 1 C at 2.33", "height_over_the_clean_slab's_outermost_atom_A": 0.76, "most_displaced_atom_of_the_slab": "H, by 2.30 Å, with its neighbours 1 Re at 1.65 Å", "adatom's_Bader_charge_e": 0.7, "adatom's_Hirshfeld_moment_muB": 0.98, "cell's_moment_muB": 1.0, "highest_filled_and_lowest_empty_level_at_the_sampled_k_points_from_the_vacuum_eV": {"r²SCAN+rVV10": [-4.01, -2.62], "HSE06+D3(BJ)": [-4.39, -2.17]}, "adatom's_rough_share_of_the_motion_along_the_path": 0.11, "atoms_around_the_adatom_A": "Re 0.00 0.00 0.00; H 1.18 -0.57 1.00; H -0.57 -1.54 -0.43; C 0.69 0.79 -1.86; H -1.85 0.85 -0.75; C -0.52 -1.29 -1.87; H 1.97 -1.34 -0.78; C 0.73 -0.62 -2.41; C -1.80 0.84 -1.88; C -0.54 1.56 -2.36; C -1.80 -0.61 -2.36; C 1.98 -1.35 -1.88; H -0.54 3.00 -0.76; C 1.96 1.55 -2.30; H -3.04 -1.33 -0.76; H 3.25 0.81 -0.75; C -0.54 3.01 -1.86; C -0.53 -2.78 -2.31; H 0.75 -3.52 -0.75; H 1.97 3.03 -0.74; C 3.24 0.83 -1.85; C -3.05 -1.34 -1.86; H -1.81 -3.53 -0.74; C 0.73 -3.52 -1.85; C 1.97 3.01 -1.84; C 0.73 -0.62 -3.93; C 3.24 -0.62 -2.36; C 1.98 -2.80 -2.36; C -3.06 1.57 -2.35"}, "other site 1": {"energy_over_the_lowest_site_eV": 0.377, "nearest_neighbours_A": "3 H at 2.92, 3 H at 3.85, 3 C at 3.92", "height_over_the_clean_slab's_outermost_atom_A": 2.53, "most_displaced_atom_of_the_slab": "C, by 0.01 Å", "adatom's_Bader_charge_e": 0.02, "adatom's_Hirshfeld_moment_muB": 4.93, "cell's_moment_muB": 5.0, "highest_filled_and_lowest_empty_level_at_the_sampled_k_points_from_the_vacuum_eV": {"r²SCAN+rVV10": [-4.13, -2.92]}, "atoms_around_the_adatom_A": "Re 0.00 0.00 0.00; H 1.26 0.72 -2.53; H -1.26 0.72 -2.53; H 0.00 -1.45 -2.53; H 0.00 2.90 -2.53; H 2.51 -1.45 -2.53; H -2.51 -1.45 -2.53; C 1.26 0.72 -3.64; C -1.26 0.72 -3.64; C 0.00 -1.45 -3.64"}, "other site 2": {"energy_over_the_lowest_site_eV": 0.378, "nearest_neighbours_A": "1 H at 2.82, 1 H at 2.83, 1 H at 2.99, 1 H at 3.64, 1 C at 3.83, 1 C at 3.84, 1 H at 3.90, 1 H at 3.91, 1 C at 3.96", "height_over_the_clean_slab's_outermost_atom_A": 2.47, "most_displaced_atom_of_the_slab": "C, by 0.01 Å", "adatom's_Bader_charge_e": 0.02, "adatom's_Hirshfeld_moment_muB": 4.93, "cell's_moment_muB": 5.0, "highest_filled_and_lowest_empty_level_at_the_sampled_k_points_from_the_vacuum_eV": {"r²SCAN+rVV10": [-4.16, -2.93]}, "atoms_around_the_adatom_A": "Re 0.00 0.00 0.00; H -1.06 0.83 -2.48; H 0.20 -1.35 -2.48; H 1.45 0.83 -2.48; H -2.31 -1.34 -2.48; C -1.06 0.83 -3.59; C 0.20 -1.35 -3.59; H 0.20 3.01 -2.47; H 2.71 -1.34 -2.47; C 1.46 0.83 -3.58"}}, "in_the_other_searches": {"PBEsol": {"lowest site": {"nearest_neighbours_A": "1 H at 1.65, 1 C at 2.08", "size_of_the_adatom's_moment_muB": 2.75}, "saddle of the easiest hop": {"nearest_neighbours_A": "1 H at 1.71, 1 H at 2.26, 1 H at 2.27, 1 C at 2.50", "size_of_the_adatom's_moment_muB": 4.5}}}, "clean_surface": {"band_edges_on_a_Γ_centred_3x3_mesh_from_the_vacuum_eV": {"r²SCAN+rVV10": [-3.81, -0.71], "HSE06+D3(BJ)": [-4.24, -0.72]}, "the_same_at_the_k_points_of_the_adatom's_runs,_which_can_miss_the_edges": {"r²SCAN+rVV10": [-3.81, -0.7], "HSE06+D3(BJ)": [-4.24, -0.72]}}, "free_atom": {"moment_muB": {"r²SCAN+rVV10": 5.0, "rev-vdW-DF2": 5.0, "PBEsol": 5.0, "HSE06+D3(BJ)": 5.0}}, "notes_on_the_results": {"doubts": ["In r²SCAN+rVV10, rev-vdW-DF2, PBEsol and HSE06 a saddle lies above the free atom, so the atom may leave the surface before it makes that hop.", "The search met a structure in which the atom has gone beneath the surface, or displaced or reacted with its atoms, and which is 0.77 eV lower in PBEsol. So any barriers are those of a metastable adatom, and the barrier to that structure, which wasn't calculated, may be lower.", "In PBEsol a path between sites that is lower than the hop leads down into a rearranged structure, on the corrected potential. It wasn't counted as a hop, so the atom may well sink or react before it hops, and no rates are given.", "At the lowest site one C–H bond has gone from 1.10 to 3.17 Å, with that H 1.65 Å from the adatom. So the adsorption energy includes a partial or whole reaction with the surface, and a hop may break and remake such bonds. Routes on which the atom carries that H away weren't counted, and may be far easier.", "In r²SCAN+rVV10, rev-vdW-DF2, PBEsol and HSE06+D3(BJ) the spin differs between a site and its saddle. The barrier assumes that it changes freely, and a crossing of the two states elsewhere on the path could lie higher."]}, "run_times": ["r²SCAN+rVV10 relaxation of a clean slab (128 atoms): 45 s on 16 vCPUs (AMD EPYC).", "search for sites and paths on the learned potential PET-MAD-S v1.6.0 (129 atoms): 104 s on 16 vCPUs (AMD EPYC).", "r²SCAN+rVV10 single points that steer the search in the DFT code, 9 runs (129 atoms): 10 to 29 s each on one H100.", "search for sites and paths on the learned potential PET-OMat-S v1.0.0, corrected to the DFT points so far, 12 runs (129 atoms): 227 to 8,737 s each on 16 vCPUs (AMD EPYC, Intel Xeon).", "r²SCAN+rVV10 points that settle a minimum, and its search for lower states, in the DFT code, 7 runs (129 atoms): 39 to 153 s each on one H100.", "r²SCAN+rVV10 points that settle a saddle, and its search for lower states, in the DFT code, 3 runs (129 atoms): 38 to 116 s each on one H100.", "search for sites between the caps, on the learned potential PET-MAD-S v1.6.0 (129 atoms): 95 s on 16 vCPUs (Intel Xeon).", "search for sites between the caps, on the learned potential PET-OMat-S v1.0.0 (129 atoms): 92 s on 16 vCPUs (AMD EPYC).", "r²SCAN+rVV10 single point of a clean slab, with the search for lower states, in the DFT code (128 atoms): 45 s on 16 vCPUs (AMD EPYC).", "r²SCAN+rVV10 states of a free atom in the DFT code (1 atoms): 32 s on 8 vCPUs (AMD EPYC).", "r²SCAN+rVV10 single point of a clean slab, for its band edges, in the DFT code (128 atoms): 9 s on one H200.", "rev-vdW-DF2 relaxation of a clean slab, 2 runs (128 atoms): 20 to 63 s each on 16 vCPUs (AMD EPYC).", "rev-vdW-DF2 single point of a clean slab, with the search for lower states, in the DFT code (128 atoms): 54 s on 16 vCPUs (AMD EPYC).", "rev-vdW-DF2 states of a free atom in the DFT code (1 atoms): 25 s on 8 vCPUs (AMD EPYC).", "rev-vdW-DF2 points that settle a minimum, and its search for lower states, in the DFT code (129 atoms): 35 s on one H100.", "rev-vdW-DF2 points that settle a saddle, and its search for lower states, in the DFT code (129 atoms): 46 s on one H100.", "PBEsol relaxation of a clean slab, 2 runs (128 atoms): 10 to 36 s each on 16 vCPUs (AMD EPYC).", "PBEsol single point of a clean slab, with the search for lower states, in the DFT code (128 atoms): 37 s on 16 vCPUs (AMD EPYC).", "PBEsol states of a free atom in the DFT code (1 atoms): 14 s on 8 vCPUs (AMD EPYC).", "PBEsol points that settle a minimum, and its search for lower states, in the DFT code, 3 runs (129 atoms): 26 to 47 s each on one H100.", "PBEsol points that settle a saddle, and its search for lower states, in the DFT code, 5 runs (129 atoms): 47 to 292 s each on one H100.", "PBEsol single points that steer the search in the DFT code, 7 runs (129 atoms): 9 to 21 s each on one H100.", "HSE06+D3(BJ) single point of a clean slab, with the search for lower states, in the DFT code (128 atoms): 29 s on one H200.", "HSE06+D3(BJ) states of a free atom in the DFT code (1 atoms): 29 s on 8 vCPUs (AMD EPYC).", "HSE06+D3(BJ) single point of a clean slab, for its band edges, in the DFT code (128 atoms): 12 s on one H200.", "HSE06+D3(BJ) single points, with the search for lower states, in the DFT code (129 atoms): 80 s on one H100."]}